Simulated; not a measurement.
{"formula": "Sr3GaAl", "space_group": "Pmmn", "property": "relaxed structure and formation energy", "method": {"name": "r²SCAN", "program": "dft", "known_error": "On alloys and other crystals with few anions or none in our tests, it missed measured formation enthalpies by 0.05 eV per atom and volumes by 1.5% on average. Its competing phases and elements may have used any of our builds. Put on one zero, their energies agreed within 0.13 meV per atom in nine of ten, but about one magnetic run in fifty ended in another state."}, "notes": ["DFT took every step of the relaxation. No distortion of lower symmetry was looked for, except any that an order of spins or orbitals brings, so the crystal may be unstable against one.", "The states at the Fermi level are averaged over about 0.1 eV.", "A label such as Sr1 counts that element's sites, in the structure's order.", "The formation energy is relative to fcc Sr (ferromagnetic in r²SCAN, unlike the real metal; the moments lower that metal by about 8 meV per Sr atom), α-Ga and fcc Al."], "caution": "Some of these results are doubtful; see the notes after them.", "values": {"formation_energy_eV_per_atom": -0.247, "cohesive_energy_eV_per_atom": 2.61, "band_gap_eV": 0.0, "states_at_fermi_level_per_eV_per_atom": 0.47, "unenhanced_sommerfeld_coefficient_mJ_per_K2_per_mol_of_atoms": 1.1, "density_g_per_cm3": 3.18, "volume_Å3_per_atom": 37.56, "magnetic_order": "antiferromagnetic", "kind_of_order_is_decided_in_this_method": true, "net_moment_μB_per_formula_unit": 0.0, "dimensions_of_bonding": 3, "is_polar": false, "nearest_neighbours_Å": {"Ga–Al": 2.51, "Sr–Ga": 3.31, "Sr–Al": 3.36}, "neighbours": {"Sr1": "2 Ga at 3.31 Å (81° apart), 8 Sr (2 at 3.79, 2 at 4.30 and 4 at 4.34 Å) and 1 Al at 3.82 Å", "Sr2": "3 Al (1 at 3.36 and 2 at 3.40 Å), 3 Ga (1 at 3.61 and 2 at 3.70 Å) and 8 Sr at 3.79 to 4.34 Å", "Ga": "2 Al at 2.51 Å (118° apart) and 8 Sr (2 at 3.31, 2 at 3.61 and 4 at 3.70 Å)", "Al": "2 Ga at 2.51 Å (118° apart) and 6 Sr (2 at 3.36 and 4 at 3.40 Å)"}, "energy_above_hull_meV_per_atom": null}, "structure": {"origin_choice": 2, "cell": {"a": 4.304, "b": 10.008, "c": 8.72}, "sites": [["Sr", "2a", 0.25, 0.25, 0.051], ["Sr", "4e", 0.25, 0.5502, 0.3155], ["Ga", "2b", 0.25, 0.75, 0.66], ["Al", "2a", 0.25, 0.25, 0.489]], "relaxed_in": "r²SCAN", "before_relaxation": {"source": "a calculated one from the Alexandria database", "space_group": "Pmmn", "origin_choice": 2, "cell": {"a": 4.386, "b": 10.232, "c": 8.22}, "sites": [["Sr", "2a", 0.25, 0.25, 0.041], ["Sr", "4e", 0.25, 0.5446, 0.3112], ["Ga", "2b", 0.25, 0.75, 0.66], ["Al", "2a", 0.25, 0.25, 0.5061]]}}, "notes_on_the_results": {"notes": ["The energy above the hull has no value, since the competing phases weren't searched for spins that no one atom holds, which could lower them too. Nor were the elements, so the formation energy may be too low. The crystal's state without spin lies at least 76 meV per atom above the hull, by our list of measured and predicted phases in the same method, and perhaps much more.", "Started from a learned potential's guess instead, DFT relaxes the crystal into another form, which isn't clearly lower.", "The spin density's absolute value adds up to 1.23 μB per formula unit, and the moments within atomic spheres, without their signs, to 0.13. Before it's relaxed, this state lies 11.2 meV per atom below the one without spin. DFT often gives a metal weak moments that the real one lacks, so this one's may not be real.", "The lowest ferrimagnetic state lies 6.9 meV per atom above this one, with the full k-points and before either is relaxed."]}, "run_times": {"relaxation_and_ground_state": ["The learned potential PET-MAD, first guess at the structure, which DFT may not use (10 atoms): 13 s on 4 vCPUs (AMD EPYC).", "r²SCAN single point, 8 runs (10 atoms): from 8 s (84 k-points, light settings) to 46 s (96 k-points, spin-polarised, light settings) on 4 vCPUs (AMD EPYC), summing to 2.9 min.", "r²SCAN single point, 4 runs (20 atoms, 48 k-points, spin-polarised, light settings): 14 to 33 s each on 16 vCPUs (AMD EPYC), summing to 78 s.", "r²SCAN relaxation, 9 runs (10 atoms): from 11 s (270 k-points, 2 steps) to 53 s (120 k-points, spin-polarised, 9 steps) on 16 vCPUs (AMD EPYC), summing to 3.4 min.", "r²SCAN single point, 23 runs: from 29 s (10 atoms, 48 k-points, light settings) to 5.1 min (10 atoms, 600 k-points, spin-polarised) on 4 vCPUs (Intel Xeon), summing to 47 min.", "r²SCAN relaxation (10 atoms, 270 k-points, spin-polarised, 5 steps): 5.1 min on 4 vCPUs (Intel Xeon).", "r²SCAN single point with band energies (10 atoms, 270 k-points, bands at 138 k-points, spin-polarised): 7.4 min on 4 vCPUs (Intel Xeon).", "Together these used 5.4 vCPU-hours."]}}